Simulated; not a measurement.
{"formula": "ThSi2", "space_group": "P6/mmm", "property": "relaxed structure and ground state", "method": {"name": "PBE", "program": "dft", "in_general": "The crystal is relaxed with density functional theory in a plane-wave PAW code, using PBE, a GGA functional, with spin. DFT starts from a learned potential's guess (PET-MAD or PET-OMat) where that lies near the starting structure, and from the starting structure too where the guess goes far. A few collinear magnetic orders are tried wherever a moment survives, and the relaxation keeps the starting symmetry unless such an order lowers it. All this is at 0 K, for perfectly ordered crystals, without zero-point energy, spin–orbit coupling, a Hubbard U or long-range dispersion forces.", "caveats": ["Real samples usually lack some of their Si. This is the ideal structure, with none missing."]}, "notes": ["Thorium has no stable isotope, so this crystal is radioactive."], "structure": {"cell": {"a": 4.129, "c": 4.161}, "sites": [["Th", "1a", 0, 0, 0], ["Si", "2d", "1/3", "2/3", 0.5]], "relaxed_in": "PBE", "starting_structure": "a measured one from the Crystallography Open Database", "before_relaxation": {"space_group": "P6/mmm", "cell": {"a": 4.136, "c": 4.126}, "sites": [["Th", "1a", 0, 0, 0], ["Si", "2d", "1/3", "2/3", 0.5]]}}, "values": {"volume_Å3_per_atom": 20.48, "density_g_per_cm3": 7.79, "formation_energy_eV_per_atom": -0.618, "band_gap_eV": 0.0, "magnetic_order": "none"}, "measured": ["Measured at an unlisted temperature: a = 4.136 Å and c = 4.126 Å (Brown, Acta Crystallographica 14, 860, 1961; COD 2310354). The relaxed volume is 0.5% larger."], "notes_on_the_results": {"notes": ["Relaxed ThSi₂: space group P6/mmm, 3 atoms in the primitive cell, 20.48 Å³ per atom, 7.79 g/cm³", "Neighbours: Th has 12 Si at 3.16 Å. Si has 3 Si at 2.38 Å and 6 Th at 3.16 Å.", "Formation energy: −0.618 eV per atom, from fcc Th (space group Fm-3m) and Si (space group Fd-3m).", "Magnetism: no moments. No lower state came from starting with parallel or opposed spins.", "Band gap (PBE): none, so it is a metal. The density of states at the Fermi level, averaged over about 0.1 eV, is 0.48 per eV per atom."]}, "run_times": {"this_calculation": ["PBE single point, 11 runs: from 3 s (3 atoms, 9×9×9 k-mesh, light settings) to 6 s (6 atoms, 500 k-points, spin-polarised, light settings) on 4 vCPUs (Intel Xeon), summing to 46 s.", "PBE relaxation, 2 runs (3 atoms, 5 steps): 7 s (9×9×9 k-mesh) and 11 s (16×16×16 k-mesh) on 4 vCPUs (Intel Xeon).", "PBE single point with band energies (3 atoms, 10×10×10 k-mesh, bands at 278 k-points): 8 s on 4 vCPUs (Intel Xeon).", "Together these used 4.8 vCPU-minutes."]}}